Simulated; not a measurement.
{"series": "Loss of H from GaHZ2 as a radical, in the gas", "what_changes": "the ligand Z, which stays", "about": "These values are gathered from the members' own records, and the series may have further members that aren't given here. A pair of members is compared in the methods that have both. The methods disagree on it if two put it in opposite orders, each by more than any stated margin, and it's otherwise too close to tell if one is within that margin. Signs are counted likewise. A percentage is null where the mean size is within the margin. Agreement between methods doesn't show that they're right.", "quantities": [{"quantity": "the reaction's enthalpy at 298 K, in kJ/mol", "methods_and_checks": ["Single points, in Gaussian bases, on PBE0-D3(BJ) structures, with shared vibrational and spin–orbit terms. CCSD(T) is in a triple-zeta basis, with MP2's correction to quadruple zeta. A member may never have been made. The check that follows covers only the members that are marked as within it. On 36 measured main-group bond enthalpies (nearly all to H, halogens or alkyls, and none of them to Ga or In), ωB97M-V is off by a mean of 10 kJ/mol (3.1%), and passes the marks that were set beforehand."], "members": [{"member": "GaH3 (Z = H)", "ωB97M-V": 336.7, "PBE0-D3(BJ)": 323.8, "r²SCAN-D4": 327.6, "ωB97M(2)": 339.2, "CCSD(T)": 341.3}, {"member": "GaHMe2 (Z = Me)", "ωB97M-V": 337.3, "PBE0-D3(BJ)": 323.8, "r²SCAN-D4": 327.2, "ωB97M(2)": 339.1, "CCSD(T)": 341.4}, {"member": "GaHEt2 (Z = Et)", "ωB97M-V": 335.8, "PBE0-D3(BJ)": 320.9, "r²SCAN-D4": 324.5, "ωB97M(2)": 336.8, "CCSD(T)": 338.7}, {"member": "GaHF2 (Z = F)", "ωB97M-V": 334.8, "PBE0-D3(BJ)": 321.7, "r²SCAN-D4": 324.5, "ωB97M(2)": 334.6, "CCSD(T)": 342.6}, {"member": "GaHCl2 (Z = Cl)", "ωB97M-V": 324.3, "PBE0-D3(BJ)": 310.5, "r²SCAN-D4": 314.1, "ωB97M(2)": 327.1, "CCSD(T)": 330.9}, {"member": "GaHBr2 (Z = Br)", "ωB97M-V": 313.8, "PBE0-D3(BJ)": 300.0, "r²SCAN-D4": 303.8, "ωB97M(2)": 318.0, "CCSD(T)": 321.5}, {"member": "GaHI2 (Z = I)", "ωB97M-V": 299.9, "PBE0-D3(BJ)": 285.6, "r²SCAN-D4": 289.0, "ωB97M(2)": 305.1, "CCSD(T)": 306.5}, {"member": "GaH(NMe2)2 (Z = NMe2, dimethylamido)", "ωB97M-V": 345.4, "PBE0-D3(BJ)": 330.1, "r²SCAN-D4": 328.5, "ωB97M(2)": 346.5, "CCSD(T)": 349.4}], "agreement": {"margin": 4.0, "all methods": {"on_each_member's_sign": {"agree": 8, "disagree": 0}, "on_each_pair's_order": {"agree": 18, "disagree": 0, "too_close_to_tell": 10}}, "PBE0-D3(BJ) against ωB97M-V": {"on_each_member's_sign": {"agree": 8, "disagree": 0}, "on_each_pair's_order": {"agree": 22, "disagree": 0, "too_close_to_tell": 6}, "mean_difference": -13.9, "mean_absolute_difference_as_percent_of_the_mean_size": 4.2, "mean_absolute_difference_in_changes_between_members_as_percent_of_their_mean_size": 5.9}, "r²SCAN-D4 against ωB97M-V": {"on_each_member's_sign": {"agree": 8, "disagree": 0}, "on_each_pair's_order": {"agree": 18, "disagree": 0, "too_close_to_tell": 10}, "mean_difference": -11.1, "mean_absolute_difference_as_percent_of_the_mean_size": 3.4, "mean_absolute_difference_in_changes_between_members_as_percent_of_their_mean_size": 13.4}, "ωB97M(2) against ωB97M-V": {"on_each_member's_sign": {"agree": 8, "disagree": 0}, "on_each_pair's_order": {"agree": 22, "disagree": 0, "too_close_to_tell": 6}, "mean_difference": 2.3, "mean_absolute_difference_as_percent_of_the_mean_size": 0.7, "mean_absolute_difference_in_changes_between_members_as_percent_of_their_mean_size": 12.6}, "CCSD(T) against ωB97M-V": {"on_each_member's_sign": {"agree": 8, "disagree": 0}, "on_each_pair's_order": {"agree": 22, "disagree": 0, "too_close_to_tell": 6}, "mean_difference": 5.54, "mean_absolute_difference_as_percent_of_the_mean_size": 1.7, "mean_absolute_difference_in_changes_between_members_as_percent_of_their_mean_size": 13.1}}}, {"quantity": "the length of the bond that breaks, in Å", "methods_and_checks": ["Relaxed in PBE0-D3(BJ), in the DFT code. On 33 measured gas-phase bond lengths, PBE0-D3(BJ) is off by a mean of 0.009 Å (0.5%), and passes the marks that were set beforehand."], "members": [{"member": "GaH3 (Z = H)", "PBE0-D3(BJ)": 1.554}, {"member": "GaHMe2 (Z = Me)", "PBE0-D3(BJ)": 1.565}, {"member": "GaHEt2 (Z = Et)", "PBE0-D3(BJ)": 1.568}, {"member": "GaHF2 (Z = F)", "PBE0-D3(BJ)": 1.519}, {"member": "GaHCl2 (Z = Cl)", "PBE0-D3(BJ)": 1.528}, {"member": "GaHBr2 (Z = Br)", "PBE0-D3(BJ)": 1.534}, {"member": "GaHI2 (Z = I)", "PBE0-D3(BJ)": 1.539}, {"member": "GaH(NMe2)2 (Z = NMe2, dimethylamido)", "PBE0-D3(BJ)": 1.542}]}]}